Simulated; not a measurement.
{"formula": "BaIrO3", "space_group": "P6_3/mmc", "property": "Mössbauer parameters", "of": {"nucleus": "193Ir"}, "method": {"name": "r²SCAN", "program": "dft", "known_error": "These runs use's own PAW data, which differ from the ground state's."}, "notes": ["Spin–orbit coupling is left out, which can move the gradients at and beside Ir. In our tests it moved some heavy elements' by next to nothing, and Bi's in Bi₂Se₃ by over half."], "caution": "The crystal's structure or ground state is in some doubt; see the notes after the results.", "structure": {"cell": {"a": 5.766, "c": 5.075}, "sites": [["Ba", "2c", "1/3", "2/3", 0.25], ["Ir", "2a", 0, 0, 0], ["O", "6h", 0.8419, 0.6838, 0.25]], "relaxed_in": "r²SCAN", "starting_structure": "a calculated one from the Open Quantum Materials Database"}, "values": {"sites": {"Ir": {"isomer_shift_mm_per_s": -0.84, "quadrupole_splitting_mm_per_s": 3.98, "Vzz_1e21_V_per_m2": 25.8, "asymmetry": 0, "Vzz_axis": "along c"}}}, "ground_state": {"method": "r²SCAN", "program": "dft", "energy_above_hull_meV_per_atom": 11, "magnetic_order": "none"}, "notes_on_the_results": {"notes": ["The parameters are for atoms at rest. Velocities are for the γ ray of 73 keV. The splitting has the sign of eQVzz, for the ground level's tabulated quadrupole moment Q of +751 mb (Stone, IAEA, INDC(NDS)-0833, 2021).", "By Löwdin's projections in the DFT code, Ir's d orbitals hold 7.11 electrons, and dxy + dx²−y² − (dxz + dyz)/2 − dz² is +0.44, with z along the axis of Vzz. These counts move charge from anions to cations, so they compare only between sites with like neighbours, and to about 0.03 electron. A positive imbalance makes Vzz more positive, but uneven p orbitals, which aren't counted, often outweigh it.", "The isomer shift is against Ir metal, from the density at the nucleus by a straight line that is fitted to the measured shifts of 7 sites. So few sites make the known error itself unsure, and five of them are complex ions, which we calculated in salts of our own choice.", "The remaining notes are on the crystal's structure and ground state.", "The crystal lies 11 meV per atom above another structure of this formula, one from our own calculations in space group Pnma."]}, "run_times": {"this_property": ["r²SCAN single point with electric field gradients (10 atoms, 3,136 k-points): 37 s on 4 vCPUs (Intel Xeon).", "r²SCAN single point with electric field gradients on a coarser k-mesh as a check (10 atoms, 1,573 k-points): 24 s on 4 vCPUs (Intel Xeon).", "r²SCAN single point (10 atoms, 810 k-points): 22 s on 4 vCPUs (AMD EPYC).", "Together these used 5.5 vCPU-minutes."]}}